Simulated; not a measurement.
{"formula": "Nb2MoO8", "space_group": "P1", "property": "piezoelectric response", "method": {"name": "r²SCAN, from the Berry phases and stresses of strained cells, the Born charges and the vibrations at Γ, at 0 K", "program": "our DFT code", "known_error": "In our tests of r²SCAN on three crystals like wurtzite, d₃₃ was 2 to 20% from the measured one, and a soft crystal's coefficients, or those whose electrons' and atoms' parts largely cancel, can be much further off."}, "notes": ["The coefficients are the independent ones of one domain, in Voigt's notation, with x along a and y in the plane of a and b. e is for a held strain, and d for a free crystal.", "The remaining notes are on the crystal's structure and ground state.", "The gap in r²SCAN is typically 20 to 30% too narrow, by our tests."], "structure": {"cell": {"a": 3.855, "b": 3.982, "c": 10.274, "alpha": 89.59, "beta": 79.19, "gamma": 89.85}, "sites": [["Nb", "1a", 0, 0, 0], ["Nb", "1a", 0.3686, 0.1323, 0.2625], ["Mo", "1a", 0.2764, 0.1532, 0.6317], ["O", "1a", 0.1059, 0.0658, 0.8135], ["O", "1a", 0.238, 0.5828, 0.6315], ["O", "1a", 0.2877, 0.0742, 0.4492], ["O", "1a", 0.3681, 0.5784, 0.2603], ["O", "1a", 0.4761, 0.0607, 0.0486], ["O", "1a", 0.7226, 0.0939, 0.6315], ["O", "1a", 0.8936, 0.072, 0.2135], ["O", "1a", 0.9983, 0.5542, 0.0014]], "relaxed_in": "r²SCAN", "starting_structure": "a calculated one from the Alexandria database"}, "values": {"largest_longitudinal_e_C_per_m2": 1.11, "largest_longitudinal_d_pC_per_N": 6.6, "largest_shear_d_pC_per_N": 12.1, "size_of_hydrostatic_d_pC_per_N": 3.6, "largest_longitudinal_g_mV_m_per_N": 63.6, "largest_thickness_coupling_k2_percent": 5.5, "largest_shear_thickness_coupling_k2_percent": 7.5, "largest_clamped_film_e31f_C_per_m2": 0.69, "largest_harvesting_figure_GPa": 4.2, "e_C_per_m2": {"e11": 1.1, "e12": -0.31, "e13": -0.1, "e14": 0.0, "e15": 0.01, "e16": 0.05, "e21": -0.26, "e22": 1.03, "e23": -0.14, "e24": -0.01, "e25": -0.02, "e26": 0.03, "e31": -0.02, "e32": -0.04, "e33": 0.07, "e34": 0.18, "e35": 0.05, "e36": 0.0}, "d_pC_per_N": {"d11": 6.1, "d12": -2.5, "d13": -2.4, "d14": -0.5, "d15": 0.2, "d16": 0.8, "d21": -1.8, "d22": 6.6, "d23": -1.4, "d24": 0.2, "d25": -0.6, "d26": 0.6, "d31": -0.3, "d32": -0.3, "d33": 0.4, "d34": 3.3, "d35": 1.4, "d36": 0.2}}, "ground_state": {"method": "r²SCAN", "program": "our DFT code", "energy_above_hull_meV_per_atom": 14, "magnetic_order": "none"}, "repeats": [{"of": "piezoelectricity", "report": ["VASP relaxed the crystal again, and strained it with its atoms held, for the stress, the forces and the Berry phase in r²SCAN. Its vibrations at Γ and Born charges then give the atoms' shifts and what they add. The electronic permittivity, on which k² and g rest in part, is our DFT code's.", "Piezoelectric stress coefficients, with x along a and y in the plane of a and b: e₁₁ = 1.12, e₁₂ = −0.32, e₁₃ = −0.11, e₁₄ = 0.00, e₁₅ = 0.00, e₁₆ = 0.05, e₂₁ = −0.26, e₂₂ = 1.05, e₂₃ = −0.14, e₂₄ = −0.01, e₂₅ = −0.02, e₂₆ = 0.03, e₃₁ = −0.02, e₃₂ = −0.04, e₃₃ = 0.07, e₃₄ = 0.17, e₃₅ = 0.05 and e₃₆ = 0.00 C/m².", "Elastic constants, with the atoms free and no field: C₁₁ = 261, C₁₂ = 61.1, C₁₃ = 138, C₂₂ = 193, C₂₃ = 82.0, C₃₃ = 306, C₄₄ = 54.9, C₅₅ = 34.7 and C₆₆ = 46.2 GPa, among others.", "The longitudinal e is largest in size along (x, y, z) = (−1.00, 0.04, 0.00), at −1.12 C/m². Of that, +0.03 comes from the electrons with the atoms held, and −1.15 from the atoms' shifts, to which the vibration at 763 cm⁻¹ (89% O and 11% Mo, by kinetic energy) gives −0.78.", "A plate's most nearly longitudinal thickness vibration has a coupling k² of up to 5.6%, with the plate's normal along (x, y, z) = (−0.06, 1.00, 0.04). Along it, the static permittivity with the cell held is 11.0, and the stiffness against stretching is 192 GPa. A shear thickness vibration's k² is up to 7.7%, with the normal along (x, y, z) = (−0.64, 0.77, 0.04). Its motion is along (x, y, z) = (0.70, 0.71, −0.06), with an e of 0.96 C/m² in size and a stiffness at zero field of 80.7 GPa. The static permittivity along that normal is 15.4.", "In a film that its substrate holds in the plane, the transverse coefficient e₃₁,f, which is the charge on its faces for a stretch in the plane, is up to 0.70 C/m² in size, with the film's normal along (x, y, z) = (1.00, 0.05, 0.00). With that normal, e₃₁,f is −0.70 C/m² for a stretch along (x, y, z) = (−0.01, 0.11, 0.99), against −0.52 for one across that. Of the −0.70, +0.12 comes from the electrons with the atoms held, and −0.82 from the atoms' shifts. The harvesting figure e₃₁,f²/ε is up to 4.2 GPa, with the normal along (x, y, z) = (−0.11, 0.99, 0.03), where e₃₁,f is 0.66 C/m² in size and the film's relative permittivity is 11.9.", "In size, the largest longitudinal d is 6.7 pC/N, along (x, y, z) = (−0.08, 1.00, 0.00). The largest voltage coefficient g of a plate with electrodes on its faces, which is d over the free crystal's permittivity, both along its normal, is 63.7 mV m/N, along (x, y, z) = (−0.03, 1.00, 0.06). The largest shear coefficient of any cut is 12.2 pC/N in size, with the field along (x, y, z) = (−0.71, 0.70, 0.00), and the shear in a plane that contains the field. The hydrostatic coefficient, which is the polarisation that an equal pressure on all sides gives, is 3.6 pC/N in size.", "The repeat took the electronic permittivity from our DFT code, so it doesn't test that."], "run_times": {"this_calculation": ["The learned potential PET-OMat, finite-difference Hessian to precondition DFT's relaxation (11 atoms): 12 s on 4 vCPUs (AMD EPYC).", "Our DFT code, r²SCAN DFPT Γ-point phonons, permittivity and Born charges with their ground state (11 atoms, 112 k-points, further k-points of its own for the field's response): 44 s on 16 vCPUs (AMD EPYC)."]}}], "notes_on_the_results": {"notes": ["Elastic constants, with the atoms free and no field: C₁₁ = 260, C₁₂ = 61.1, C₁₃ = 138, C₂₂ = 192, C₂₃ = 82.0, C₃₃ = 305, C₄₄ = 54.7, C₅₅ = 34.7 and C₆₆ = 46.0 GPa, among others.", "The longitudinal e is largest in size along (x, y, z) = (−1.00, 0.04, 0.00), at −1.11 C/m². Of that, +0.04 comes from the electrons with the atoms held, and −1.15 from the atoms' shifts, to which the vibration at 765 cm⁻¹ (89% O and 10% Mo, by kinetic energy) gives −0.76.", "A plate's most nearly longitudinal thickness vibration has a coupling k² of up to 5.5%, with the plate's normal along (x, y, z) = (−0.06, 1.00, 0.04). Along it, the static permittivity with the cell held is 10.9, and the stiffness against stretching is 191 GPa. A shear thickness vibration's k² is up to 7.5%, with the normal along (x, y, z) = (−0.64, 0.77, 0.04). Its motion is along (x, y, z) = (0.71, 0.71, −0.06), with an e of 0.94 C/m² in size and a stiffness at zero field of 80.2 GPa. The static permittivity along that normal is 15.4.", "In a film that its substrate holds in the plane, the transverse coefficient e₃₁,f, which is the charge on its faces for a stretch in the plane, is up to 0.69 C/m² in size, with the film's normal along (x, y, z) = (1.00, 0.05, 0.00). With that normal, e₃₁,f is −0.69 C/m² for a stretch along (x, y, z) = (−0.01, 0.11, 0.99), against −0.51 for one across that. Of the −0.69, +0.12 comes from the electrons with the atoms held, and −0.81 from the atoms' shifts. The harvesting figure e₃₁,f²/ε is up to 4.2 GPa, with the normal along (x, y, z) = (−0.11, 0.99, 0.03), where e₃₁,f is 0.66 C/m² in size and the film's relative permittivity is 11.8.", "In size, the largest longitudinal d is 6.6 pC/N, along (x, y, z) = (−0.08, 1.00, 0.00). The largest voltage coefficient g of a plate with electrodes on its faces, which is d over the free crystal's permittivity, both along its normal, is 63.6 mV m/N, along (x, y, z) = (−0.03, 1.00, 0.06). The largest shear coefficient of any cut is 12.1 pC/N in size, with the field along (x, y, z) = (−0.71, 0.70, 0.00), and the shear in a plane that contains the field. The hydrostatic coefficient, which is the polarisation that an equal pressure on all sides gives, is 3.6 pC/N in size."]}, "run_times": {"this_property": ["Our DFT code, r²SCAN DFPT Γ-point phonons, permittivity and Born charges with their ground state (11 atoms, 112 k-points, further k-points of its own for the field's response): 43 s on 16 vCPUs (AMD EPYC).", "Our DFT code, r²SCAN single point with Berry-phase polarisation, 13 runs (11 atoms, 147 k-points): 47 to 63 s each on 4 vCPUs (AMD EPYC), summing to 11 min.", "Together these used 57 vCPU-minutes."]}}